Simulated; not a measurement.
{"formula": "Tc5Si3", "space_group": "I4/mcm", "property": "phonon spectrum", "method": {"name": "harmonic phonons by finite displacements in r²SCAN", "program": "The DFT code for the forces and phonopy 4.13 for the interpolation, with our own scripts for the force constants and sums", "known_error": "In our tests on crystals that r²SCAN makes metals without moments, the entropy at 298 K was typically 2% from the measured one and at worst 13% too low (13 crystals), the highest optical frequency at Γ, without any longitudinal shift, typically 4% and at worst 14% (14), and the zone's boundary wasn't tested."}, "notes": ["The force constants are from frozen waves at 8 distinct wavevectors, on a superlattice that is at least 18 Å across.", "The electrons are smeared by 0.15 eV, which weakens any anomaly that comes from the Fermi surface.", "The sums over the modes are given whether or not the crystal survives to each temperature, and leave out anharmonicity, thermal expansion and the electrons' part.", "The k-points can move a metal's low modes far: in our tests a denser mesh raised one by half in one metal, and made a large imaginary one real in another.", "An instability that the Fermi surface causes between the calculated wavevectors could be missed, as could a weak one to a uniform strain.", "The Debye temperature is that of a Debye spectrum with the same mean frequency, and can lie far from the usual one, which rests on the sound waves.", "The dispersion's lines are in the reciprocal axes of the conventional cell, and run from Γ up to the wave that doubles the primitive cell. A point with * is interpolated, which is least sure for the lowest branches, and can make a real mode imaginary.", "Wavevectors q are in the reciprocal axes of the conventional cell. After ≡ comes the shortest equivalent one."], "structure": {"cell": {"a": 9.396, "c": 4.813}, "sites": [["Tc", "4b", 0, 0.5, 0.25], ["Tc", "16k", 0.0751, 0.2222, 0], ["Si", "4a", 0, 0, 0.25], ["Si", "8h", 0.1701, 0.6701, 0]], "relaxed_in": "r²SCAN", "starting_structure": "a calculated one from the Open Quantum Materials Database"}, "values": {"has_imaginary_modes": false, "highest_frequency_cm-1": 535, "optical_frequencies_at_gamma_cm-1": [88, 88, 109, 120, 120, 133, 140, 140, 144, 145, 154, 155, 166, 169, 177, 177, 186, 186, 189, 189, 196, 197, 197, 201, 201, 202, 202, 236, 236, 247, 265, 271, 352, 352, 368, 370, 370, 387, 398, 404, 404, 416, 416, 419, 535], "frequencies_at_zone_boundary_cm-1": {"q = (1/2, 1/2, 0)": [71, 76, 84, 90, 105, 106, 111, 120, 121, 128, 142, 147, 153, 154, 155, 156, 160, 170, 174, 175, 176, 192, 194, 195, 198, 201, 203, 206, 207, 213, 230, 234, 236, 267, 269, 354, 355, 370, 373, 380, 385, 390, 407, 408, 409, 412, 418, 533], "q = (1/2, 0, 1/2)": [76, 76, 86, 86, 109, 109, 112, 112, 119, 119, 129, 129, 138, 138, 158, 158, 163, 163, 169, 169, 181, 181, 189, 189, 206, 206, 215, 215, 234, 234, 243, 243, 257, 257, 364, 364, 370, 370, 384, 384, 389, 389, 409, 409, 417, 417, 426, 426], "q = (0, 0, 1) ≡ (1, 0, 0)": [81, 81, 90, 90, 97, 97, 112, 117, 118, 118, 128, 138, 139, 139, 149, 166, 166, 172, 173, 173, 183, 188, 190, 194, 194, 194, 204, 211, 211, 216, 221, 230, 230, 265, 265, 358, 358, 373, 375, 375, 388, 388, 404, 408, 412, 414, 414, 532]}, "dispersion_cm-1": {"(ζ, 0, 0)": {"ζ = 0": [0, 0, 0, 88, 88, 109, 120, 120, 133, 140, 140, 144, 145, 154, 155, 166, 169, 177, 177, 186, 186, 189, 189, 196, 197, 197, 201, 201, 202, 202, 236, 236, 247, 265, 271, 352, 352, 368, 370, 370, 387, 398, 404, 404, 416, 416, 419, 535], "ζ = 1/2*": [57, 61, 84, 92, 101, 113, 117, 119, 122, 129, 130, 134, 149, 155, 156, 163, 163, 165, 169, 178, 183, 190, 192, 194, 200, 202, 202, 204, 206, 212, 232, 234, 236, 266, 267, 355, 355, 370, 371, 381, 382, 397, 401, 409, 411, 413, 419, 534], "ζ = 1": [81, 81, 90, 90, 97, 97, 112, 117, 118, 118, 128, 138, 139, 139, 149, 166, 166, 172, 173, 173, 183, 188, 190, 194, 194, 194, 204, 211, 211, 216, 221, 230, 230, 265, 265, 358, 358, 373, 375, 375, 388, 388, 404, 408, 412, 414, 414, 532]}, "(ζ, ζ, 0)": {"ζ = 0": [0, 0, 0, 88, 88, 109, 120, 120, 133, 140, 140, 144, 145, 154, 155, 166, 169, 177, 177, 186, 186, 189, 189, 196, 197, 197, 201, 201, 202, 202, 236, 236, 247, 265, 271, 352, 352, 368, 370, 370, 387, 398, 404, 404, 416, 416, 419, 535], "ζ = 1/4*": [42, 46, 86, 89, 94, 98, 120, 121, 125, 130, 132, 145, 148, 154, 156, 163, 169, 172, 175, 182, 187, 189, 192, 194, 198, 201, 201, 201, 206, 207, 233, 235, 243, 266, 269, 353, 354, 370, 370, 376, 383, 397, 404, 404, 413, 413, 419, 534], "ζ = 1/2": [71, 76, 84, 90, 105, 106, 111, 120, 121, 128, 142, 147, 153, 154, 155, 156, 160, 170, 174, 175, 176, 192, 194, 195, 198, 201, 203, 206, 207, 213, 230, 234, 236, 267, 269, 354, 355, 370, 373, 380, 385, 390, 407, 408, 409, 412, 418, 533]}, "(0, 0, ζ)": {"ζ = 0": [0, 0, 0, 88, 88, 109, 120, 120, 133, 140, 140, 144, 145, 154, 155, 166, 169, 177, 177, 186, 186, 189, 189, 196, 197, 197, 201, 201, 202, 202, 236, 236, 247, 265, 271, 352, 352, 368, 370, 370, 387, 398, 404, 404, 416, 416, 419, 535], "ζ = 1/2*": [79, 85, 85, 88, 98, 98, 100, 109, 109, 118, 137, 137, 140, 144, 153, 155, 163, 163, 170, 170, 173, 188, 193, 193, 198, 208, 216, 216, 226, 234, 249, 253, 253, 255, 363, 363, 367, 376, 376, 384, 392, 392, 406, 415, 415, 418, 421, 429], "ζ = 1": [81, 81, 90, 90, 97, 97, 112, 117, 118, 118, 128, 138, 139, 139, 149, 166, 166, 172, 173, 173, 183, 188, 190, 194, 194, 194, 204, 211, 211, 216, 221, 230, 230, 265, 265, 358, 358, 373, 375, 375, 388, 388, 404, 408, 412, 414, 414, 532]}}, "density_of_states": {"bin_width_cm-1": 40, "percent_of_modes": [0, 2, 14, 18, 18, 13, 5, 1, 2, 14, 10, 1, 1, 1]}, "mean_frequency_cm-1": 230, "mean_frequency_by_element_cm-1": {"Tc": 171, "Si": 330}, "debye_temperature_of_the_mean_frequency_K": 442, "widest_gap_cm-1": 0, "zero_point_energy_meV_per_atom": 42.8, "vibrational_free_energy_meV_per_atom": {"50 K": 43, "100 K": 40, "200 K": 27, "298 K": 3, "600 K": -109, "1000 K": -317}, "vibrational_entropy_J_per_K_mol_atoms": {"50 K": 1.7, "100 K": 7.5, "200 K": 18.6, "298 K": 27.0, "600 K": 43.3, "1000 K": 55.8}, "isochoric_heat_capacity_J_per_K_mol_atoms": {"50 K": 4.6, "100 K": 12.2, "200 K": 19.5, "298 K": 22.1, "600 K": 24.2, "1000 K": 24.7}, "isochoric_specific_heat_at_298_K_J_per_g_K": 0.309, "mean_on_site_force_constant_N_per_m": {"Tc": 194, "Si": 199}, "rms_displacement_along_one_axis_at_298_K_Å": {"Tc": 0.064, "Si": 0.073}, "rms_displacement_along_one_axis_at_0_K_Å": {"Tc": 0.034, "Si": 0.047}, "rms_displacement_by_axis_at_298_K_Å": {"Tc": {"c": 0.071, "perpendicular to c": 0.06}, "Si": {"c": 0.094, "perpendicular to c": 0.06}}}, "ground_state": {"method": "r²SCAN", "program": "dft", "energy_above_hull_meV_per_atom": 24, "magnetic_order": "none"}, "notes_on_the_results": {"notes": ["The zone's boundary is listed only where a wave doubles the cell. The softest mode there has 86% of its kinetic energy on Tc and 14% on Si, and moves the atoms mostly along c.", "The spectrum has no gap wider than 6 cm⁻¹."]}, "run_times": {"this_property": ["r²SCAN single point, 65 runs: from 14 s (16 atoms, 648 k-points) to 19 min (96 atoms, 108 k-points) on 16 vCPUs (Intel Xeon), summing to 6.8 h.", "phonopy, phonon spectrum and thermal properties from given force constants (16 atoms): 1 s on 4 vCPUs (AMD EPYC).", "phonopy, phonon density of states from given force constants (16 atoms): 1 s on 4 vCPUs (AMD EPYC).", "phonopy, phonon dispersion from given force constants (16 atoms): 1 s on 4 vCPUs (AMD EPYC).", "Together these used 108 vCPU-hours."]}}